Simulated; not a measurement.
{"subject": "Diffusion of one Co adatom on Cu(111) with Mg in a quarter of its top layer", "series": ["Adatoms on Cu(111) with Mg in a quarter of its top layer, in which the adatom changes", "Co adatoms on Cu(111), with a solute in a quarter of its top layer, in which the solute changes"], "substrate": "The cell has Cu₆₀Mg₄ and one adatom, in 10.07 × 10.07 Å at 60°, and is 21.7 Å high. It was cut from the fcc crystal (a = 3.561 Å in r²SCAN+rVV10), with close-packed rows along x, and its lowest 32 atoms are held. The added element's arrangement is a chosen model, p(2×2), and wasn't compared with others, such as mixed, clustered or misfitted ones. The clean slab was relaxed in each semilocal method, also from one random shake, which found nothing lower by over 0.02 eV. No other reconstruction was tried, whatever the real face does.", "method": {"r²SCAN+rVV10": "Plane-wave PAW in the DFT code, with a cutoff of 510 eV (the middle of a smooth one), 3 × 3 k-points centred on Γ, Gaussian smearing of 0.15 eV extrapolated to zero, and a dipole correction. Spin is collinear, with a free moment. Each site and saddle is converged to 0.03 eV/Å on DFT's own forces, and each saddle's DFT curvature along its path is negative or nearly zero, unless a doubt says otherwise. Forces had an SCF tolerance of 1e-6 eV an atom, which is looser than the default. Each energy had the default, and the program's search for lower electronic states.", "PBEsol": "Converged in the same way at its own lattice constant (+0.1%), with a cutoff of 420 eV. r²SCAN+rVV10's points didn't give its barriers, so it had a search of its own, from those paths.", "RPBE": "Converged in the same way at its own lattice constant (+3.2%), with a cutoff of 420 eV. r²SCAN+rVV10's points didn't give its barriers, so it had a search of its own, from those paths.", "search": "The learned potential PET-OMat-S v1.0.0, corrected to this case's 39 r²SCAN+rVV10 points, proposed the structures. From 10 unlike places it found 2 sites and traced 1 path between sites, and 5 exchanges with one surface atom, of which DFT followed the lowest if it came within about 0.6 eV of the hops. Every energy here is DFT's, but which sites a saddle joins, and the stability of each point in other directions, rest on that corrected potential.", "left_out": "The energies have no zero-point or thermal part, and no spin–orbit coupling. The cell is neutral, and the surface has no defects but those named."}, "known_errors": ["No measurement on a strained, capped, alloyed or partly covered metal was compared. Against 87 measured barriers on flat faces, mostly of metals, r²SCAN+rVV10's median error is 26% (0.08 eV), more often too high than too low, which misses our mark of 20%. Between cases that share an adatom or a substrate and differ by over 0.1 eV, it has the right order in 169 of 186 pairs, with a mean error of 47% of the mean difference. The measurements have errors too, and those of different laboratories sometimes differ severalfold. On the 67 that all three have, the median errors are 25% in r²SCAN+rVV10, 26% in PBEsol and 19% in RPBE.", "Against 26 measured adsorption energies of metal atoms, nearly all on metals, r²SCAN+rVV10's median error is 26% (0.53 eV; always guessing the measured median gives 15%), and it binds too strongly in 21. That misses our mark of 10%.", "A harder search from other starts, begun on another potential, was made for 24 random cases of this sort. It changed none of 31 barriers by over 0.03 eV, and 2 more had a value in only one of the searches. Rearranged structures are only met by chance, and it met one over 0.1 eV below the usual search's lowest in 1 of those cases. In one its lowest site was 1.6 eV (20%) higher.", "In 15 random cases on flat metals, two more layers with a finer k-mesh and more vacuum changed barriers by a mean of 0.01 eV (2% of their mean size) and at most 0.03 eV, and adsorption energies by a mean of 0.04 eV (1% or less of their mean size) and at most 0.14 eV. In 1 case the larger cell gave no barrier. In one more the two cells' lowest sites were unlike structures, 2.8 eV apart.", "In 11 random cases on flat metals, a wider cell changed barriers by a mean of 0.01 eV (3% of their mean size) and at most 0.07 eV, and adsorption energies by a mean of 0.04 eV (1% of their mean size) and at most 0.11 eV. In one more the two cells' lowest sites were unlike structures, 1.1 eV apart."], "meanings": "An adsorption energy is from the clean slab and the free atom, and is negative where the atom binds. A barrier for hopping is the highest saddle on the lowest route that was found from the adatom's lowest site to a copy of it, less that site's energy. A structure counts as rearranged, and not as a site, if an atom of the slab has left its place, or if the adatom lies over 2 Å below where it would touch the slab from above (by covalent radii). In an exchange the adatom takes a surface atom's place, and that atom becomes the adatom. Its barrier also counts from the lowest site.", "doubts": ["Some of these results are doubtful; see the notes after them."], "energies_eV": {"barrier for hopping, in the easiest direction": {"r²SCAN+rVV10": 0.703, "PBEsol": 0.829, "RPBE": 0.619}, "barrier for exchange with a surface atom": {"r²SCAN+rVV10": 0.943, "PBEsol": 0.873, "RPBE": 0.611}, "adsorption energy": {"r²SCAN+rVV10": -3.374, "PBEsol": -3.756, "RPBE": -2.721}}, "agreement_between_methods": ["The barrier for hopping spans 0.210 eV among these 3 methods, or 29% of their mean size.", "The adsorption energy spans 1.035 eV among these 3 methods, or 32% of their mean size.", "Of the easiest hop and exchange, the easiest hop is lower in r²SCAN+rVV10 and PBEsol, while the two lie within 0.02 eV in RPBE.", "They agree on the sign of each energy that more than one of them gives."], "rates_per_second": {"about": "At 25, 100, 250 and 400 °C, for crossing one copy of that saddle from the site that its barrier counts from, by transition-state theory with no tunnelling or recrossing. Every method takes r²SCAN+rVV10's prefactors, which treat the adatom alone, on a held slab, as a quantum harmonic oscillator. The prefactors haven't been checked against measurements, and an error of 0.1 eV in a barrier changes a rate 49-fold at 25 °C and 5.6-fold at 400 °C.", "hopping, in the easiest direction": {"prefactor": "5.2e12, 5.1e12, 5.1e12, 5.1e12 (from vibrations of 3.4, 3.4 and 6.0 THz at the site, and 2.2 and 6.2 THz across the saddle)", "r²SCAN+rVV10": "6.8e0, 1.6e3, 8.6e5, 2.8e7", "PBEsol": "5.0e-2, 3.3e1, 5.3e4, 3.2e6", "RPBE": "1.8e2, 2.2e4, 5.6e6, 1.2e8", "fastest_over_slowest": "3.5e3, 6.9e2, 1.1e2, 37"}, "exchange with a surface atom": {"prefactor": "5.2e12, 5.1e12, 5.1e12, 5.1e12 (assumed to be that for hopping in the easiest direction, so these rates may be tenfold off or more)", "r²SCAN+rVV10": "5.9e-4, 9.4e-1, 4.2e3, 4.4e5", "PBEsol": "9.0e-3, 8.3e0, 2.0e4, 1.5e6", "RPBE": "2.4e2, 2.9e4, 6.6e6, 1.4e8", "fastest_over_slowest": "4.1e5, 3.0e4, 1.6e3, 3.1e2"}}, "routes_in_r²SCAN+rVV10": {"barrier for hopping, in the easiest direction": "Routes of this height span the whole plane. On the corrected potential one of them has 2 moves, of 2.9 and 2.9 Å, and advances by (-2.5, 4.4) Å.", "barrier for exchange with a surface atom": "On the corrected potential the Cu atom that is pushed out ends 2.9 Å from where the adatom was."}, "sites_and_saddles_in_r²SCAN+rVV10": {"lowest site": {"place": "an fcc hollow (above no atom of the second layer)", "nearest_neighbours_A": "3 Cu at 2.37", "height_over_the_clean_slab's_outermost_atom_A": 1.13, "most_displaced_atom_of_the_slab": "Mg, by 0.09 Å", "adatom's_Bader_charge_e": -0.19, "adatom's_Hirshfeld_moment_muB": 2.04, "cell's_moment_muB": 1.98, "change_in_the_work_function_eV": -0.13, "atoms_around_the_adatom_A": "Co 0.00 0.00 0.00; Cu 0.00 1.51 -1.83; Cu -1.31 -0.75 -1.83; Cu 1.31 -0.75 -1.83; Mg 2.50 1.44 -1.04; Mg -2.50 1.44 -1.05; Mg 0.00 -2.89 -1.05; Cu 0.00 -1.47 -3.81; Cu -1.27 0.73 -3.81; Cu 1.27 0.73 -3.81"}, "saddle of the hop": {"energy_over_the_lowest_site_eV": 0.703, "place": "the site atop an atom", "nearest_neighbours_A": "1 Cu at 2.22", "height_over_the_clean_slab's_outermost_atom_A": 1.35, "most_displaced_atom_of_the_slab": "Cu, by 0.17 Å", "adatom's_Bader_charge_e": -0.24, "adatom's_Hirshfeld_moment_muB": 2.1, "cell's_moment_muB": 2.08, "change_in_the_work_function_eV": -0.16, "adatom's_rough_share_of_the_motion_along_the_path": 0.92, "atoms_around_the_adatom_A": "Co 0.00 0.00 0.00; Cu -0.10 0.00 -2.22; Mg 2.47 0.00 -1.27; Mg -2.60 0.00 -1.26; Cu 1.17 -2.14 -1.98; Cu 1.15 2.15 -1.98; Cu -1.35 2.18 -2.01; Cu -1.36 -2.17 -2.01"}, "saddle of the exchange": {"energy_over_the_lowest_site_eV": 0.943, "nearest_neighbours_A": "3 Cu at 2.33, 2 Mg at 2.64", "height_over_the_clean_slab's_outermost_atom_A": 0.47, "most_displaced_atom_of_the_slab": "Cu, by 2.30 Å, with its neighbours 1 Co at 2.33, 2 Cu at 2.34 Å", "adatom's_Bader_charge_e": -0.3, "adatom's_Hirshfeld_moment_muB": 1.97, "cell's_moment_muB": 2.05, "change_in_the_work_function_eV": 0.09, "adatom's_rough_share_of_the_motion_along_the_path": 0.83, "atoms_around_the_adatom_A": "Co 0.00 0.00 0.00; Cu 0.61 1.90 -1.21; Cu 1.95 -0.42 -1.21; Cu -1.95 -1.12 0.62; Mg -1.95 1.71 -0.52; Mg 0.51 -2.54 -0.52; Cu -0.70 1.03 -3.10; Cu 0.54 -1.13 -3.10; Cu -3.26 -0.42 -1.18; Cu -1.99 -2.61 -1.18; Mg 3.07 1.77 -0.41; Cu 1.82 1.05 -3.17; Cu -1.93 -1.12 -3.17"}, "end of the exchange": {"nearest_neighbours_A": "1 Cu at 2.33, 2 Cu at 2.45, 2 Cu at 2.48, 1 Cu at 2.50, 2 Cu at 2.58, 2 Mg at 2.65", "height_over_the_clean_slab's_outermost_atom_A": -0.7, "most_displaced_atom_of_the_slab": "Cu, by 2.31 Å, with its neighbours 1 Co at 2.33, 2 Cu at 2.38 Å", "place": "in the place of the atom that it pushed out", "adatom's_Bader_charge_e": -0.25, "adatom's_Hirshfeld_moment_muB": 1.69, "cell's_moment_muB": 1.4, "change_in_the_work_function_eV": -0.09, "atoms_around_the_adatom_A": "Co 0.00 0.00 0.00; Cu -1.24 -0.72 1.84; Cu -0.05 1.44 -1.99; Cu 1.22 -0.76 -1.99; Cu 1.20 2.17 0.00; Cu 2.48 -0.05 0.00; Cu -1.29 -0.74 -2.01; Cu -2.58 0.01 0.01; Cu -1.28 -2.23 0.01; Mg 1.21 -2.21 0.82; Mg -1.30 2.15 0.82; Cu 2.50 1.44 -1.97; Cu -2.53 1.44 -1.98; Cu -0.02 -2.91 -1.98"}, "other site 1": {"energy_over_the_lowest_site_eV": 0.01, "place": "an hcp hollow (above an atom of the second layer)", "nearest_neighbours_A": "3 Cu at 2.37", "height_over_the_clean_slab's_outermost_atom_A": 1.14, "most_displaced_atom_of_the_slab": "Mg, by 0.09 Å", "adatom's_Bader_charge_e": -0.18, "adatom's_Hirshfeld_moment_muB": 2.03, "cell's_moment_muB": 1.97, "change_in_the_work_function_eV": -0.14, "atoms_around_the_adatom_A": "Co 0.00 0.00 0.00; Cu -1.30 0.75 -1.83; Cu 1.30 0.75 -1.83; Cu 0.00 -1.51 -1.83; Mg -2.50 -1.45 -1.06; Mg 0.00 2.89 -1.06; Mg 2.50 -1.45 -1.06; Cu 0.00 0.00 -3.85"}}, "in_the_other_searches": {"PBEsol": {"lowest site": {"place": "an fcc hollow (above no atom of the second layer)", "nearest_neighbours_A": "3 Cu at 2.32", "size_of_the_adatom's_moment_muB": 1.77}, "saddle of the easiest hop": {"place": "the site atop an atom", "nearest_neighbours_A": "1 Cu at 2.17", "size_of_the_adatom's_moment_muB": 1.82}}, "RPBE": {"lowest site": {"place": "an fcc hollow (above no atom of the second layer)", "nearest_neighbours_A": "3 Cu at 2.41", "size_of_the_adatom's_moment_muB": 1.97}, "saddle of the easiest hop": {"place": "the site atop an atom", "nearest_neighbours_A": "1 Cu at 2.27", "size_of_the_adatom's_moment_muB": 2.06}}}, "clean_surface": {"work_function_eV": {"r²SCAN+rVV10": 3.97, "PBEsol": 3.96, "RPBE": 3.83}}, "free_atom": {"moment_muB": {"r²SCAN+rVV10": 3.0, "PBEsol": 3.0, "RPBE": 3.0}}, "notes_on_the_results": {"doubts": ["The separate search in RPBE gave a lower barrier for exchange with a surface atom. Its saddle isn't quite r²SCAN+rVV10's, so the difference may be a missed path's, and not the functional's."]}, "run_times": ["r²SCAN+rVV10 relaxation of a bulk metal in the DFT code (1 atoms): 8 s on 8 vCPUs (AMD EPYC).", "r²SCAN+rVV10 relaxation of a clean slab (64 atoms): 278 s on 16 vCPUs (AMD EPYC).", "search for sites and paths on the learned potential PET-OMat-S v1.0.0 (65 atoms): 174 s on 8 vCPUs (AMD EPYC).", "r²SCAN+rVV10 single points that steer the search in the DFT code, 8 runs (65 atoms): 19 to 33 s each on one H100.", "search for sites and paths on the learned potential PET-OMat-S v1.0.0, corrected to the DFT points so far, 11 runs (65 atoms): 177 to 313 s each on 8 vCPUs (AMD EPYC).", "r²SCAN+rVV10 points that settle a minimum, and its search for lower states, in the DFT code, 3 runs (65 atoms): 34 to 44 s each on one H100.", "r²SCAN+rVV10 points that settle a saddle, and its search for lower states, in the DFT code, 3 runs (65 atoms): 50 to 362 s each on one H100.", "r²SCAN+rVV10 single point of a clean slab, with the search for lower states, in the DFT code (64 atoms): 28 s on one H100.", "r²SCAN+rVV10 states of a free atom in the DFT code (1 atoms): 152 s on 8 vCPUs (AMD EPYC).", "r²SCAN+rVV10 single points for the adatom's vibrations in the DFT code, 2 runs (65 atoms): 48 to 52 s each on one H100.", "PBEsol relaxation of a bulk metal in the DFT code (1 atoms): 7 s on 8 vCPUs (AMD EPYC).", "PBEsol relaxation of a clean slab, 2 runs (64 atoms): 27 to 180 s each on 16 vCPUs (AMD EPYC, Intel Xeon).", "PBEsol single point of a clean slab, with the search for lower states, in the DFT code (64 atoms): 233 s on 16 vCPUs (AMD EPYC).", "PBEsol states of a free atom in the DFT code (1 atoms): 26 s on 8 vCPUs (AMD EPYC).", "PBEsol points that settle a minimum, and its search for lower states, in the DFT code, 3 runs (65 atoms): 45 to 48 s each on one H100.", "PBEsol points that settle a saddle, and its search for lower states, in the DFT code, 4 runs (65 atoms): 34 to 48 s each on one H100.", "PBEsol single points that steer the search in the DFT code, 6 runs (65 atoms): 10 to 21 s each on one H100.", "RPBE relaxation of a bulk metal in the DFT code (1 atoms): 6 s on 8 vCPUs (AMD EPYC).", "RPBE relaxation of a clean slab, 2 runs (64 atoms): 39 to 276 s each on 16 vCPUs (AMD EPYC).", "RPBE single point of a clean slab, with the search for lower states, in the DFT code (64 atoms): 265 s on 16 vCPUs (AMD EPYC).", "RPBE states of a free atom in the DFT code (1 atoms): 30 s on 8 vCPUs (AMD EPYC).", "RPBE points that settle a minimum, and its search for lower states, in the DFT code, 3 runs (65 atoms): 30 to 37 s each on one H100.", "RPBE points that settle a saddle, and its search for lower states, in the DFT code, 4 runs (65 atoms): 31 to 60 s each on one H100.", "RPBE single points that steer the search in the DFT code, 5 runs (65 atoms): 15 to 18 s each on one H100."]}